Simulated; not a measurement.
{"formula": "Y4RuIr3", "space_group": "I4/mmm", "property": "electric field gradients and quadrupole couplings", "method": {"name": "r²SCAN", "program": "dft", "known_error": "These runs use's own PAW data, which differ from the ground state's."}, "notes": ["The gradients are for atoms at rest. Vzz is the tensor's principal value of largest size. A coupling is the size of eQVzz/h, for the isotope's tabulated quadrupole moment Q (Stone, IAEA, INDC(NDS)-0833, 2021). A site's number counts its element's sites in the structure's order.", "Spin–orbit coupling is left out, which can move the gradients at and beside Ir. In our tests it moved some heavy elements' by next to nothing, and Bi's in Bi₂Se₃ by over half."], "caution": "Some of these results are doubtful; see the notes after them.", "structure": {"cell": {"a": 4.822, "c": 13.628}, "sites": [["Y", "8g", 0, 0.5, 0.1243], ["Ru", "2a", 0, 0, 0], ["Ir", "2b", 0, 0, 0.5], ["Ir", "4e", 0, 0, 0.2489]], "relaxed_in": "r²SCAN", "starting_structure": "a guess, made by putting other elements into another crystal's structure, and relaxing or resizing it with learned potentials"}, "values": {"sites": {"Y": {"Vzz_1e21_V_per_m2": -0.6, "asymmetry": 0.88}, "Ru": {"Vzz_1e21_V_per_m2": null}, "Ir1": {"Vzz_1e21_V_per_m2": 6.65, "asymmetry": 0.0, "Vzz_axis": "along c", "isotope": "191Ir", "quadrupole_coupling_size_MHz": 131, "highest_NQR_line_MHz": 65.6}, "Ir2": {"Vzz_1e21_V_per_m2": -3.71, "asymmetry": 0.0, "Vzz_axis": "along c", "isotope": "191Ir", "quadrupole_coupling_size_MHz": 73.2, "highest_NQR_line_MHz": 36.6}}}, "ground_state": {"method": "r²SCAN", "program": "dft", "energy_above_hull_meV_per_atom": 20, "magnetic_order": "none"}, "notes_on_the_results": {"notes": ["In 10²¹ V/m², Vzz comes out as +0.67 (asymmetry 0.00) at Ru. That isn't given as a value, since it changes much with the k-points.", "At Ir1, a coarser mesh of k-points changes the gradient by 8%.", "By Löwdin's projections in the DFT code, Ir1's d orbitals hold 8.11 electrons, and dxy + dx²−y² − (dxz + dyz)/2 − dz² is 0.00, with z along the axis of Vzz; Ir2's d orbitals hold 8.14 electrons, and dxy + dx²−y² − (dxz + dyz)/2 − dz² is +0.01, with z along the axis of Vzz. These counts move charge from anions to cations, so they compare only between sites with like neighbours, and to about 0.03 electron. A positive imbalance makes Vzz more positive, but uneven p orbitals, which aren't counted, often outweigh it.", "The gradient at Ir1 and Ir2 is less sure than the known error says.", "At Y, a coarser mesh of k-points may change the gradient by up to a quarter, or by 0.04 × 10²¹ V/m² where it is small.", "Where the asymmetry is near 1, Vzz's sign and axis say little."]}, "run_times": {"this_property": ["r²SCAN single point with electric field gradients (8 atoms, 2,700 k-points): 55 s on 4 vCPUs (Intel Xeon).", "r²SCAN single point with electric field gradients on a coarser k-mesh as a check (8 atoms, 1,200 k-points): 51 s on 4 vCPUs (Intel Xeon).", "r²SCAN single point (8 atoms, 576 k-points): 19 s on 4 vCPUs (AMD EPYC).", "Together these used 8.3 vCPU-minutes."]}}